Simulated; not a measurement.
{"guest": "H", "face": "CoSi(100)", "about": "H in place of Si, from the face inwards. That bears on whether it gathers at the face of a growing film of CoSi, or is buried in it. The face was cut from the crystal with a = 4.42 Å, with Co and Si outermost. In r²SCAN+rVV10 a thinner clean slab has a lower magnetic state, which isn't used.", "method": "Plane-wave PAW DFT in VASP 6.6.1, with its usual datasets at 450 eV. rev-vdW-DF2 made the structures, from the proposals of the learned potential PET-MAD. RPBE, BEEF-vdW and r²SCAN+rVV10 are single points on those, with all lengths scaled to each one's own lattice. The face is an ideal one, in a small cell with no other defect, and energies are electronic unless they say otherwise. The slab is Co40Si40, 9.7 Å thick with its lowest 24 atoms held, in a cell of 0.78 nm² by 23.3 Å. Its k-mesh is 3×3 for structures and 4×4 shifted for energies, which are extrapolated from a Gaussian smearing of 0.2 eV, and have a dipole correction. The slab's runs have no spin, and each state was tested for a magnet from one start in rev-vdW-DF2. Against rev-vdW-DF2's, lengths are +0.9% in RPBE, +0.3% in BEEF-vdW, -0.9% in r²SCAN+rVV10. The guest is counted from ½ H2, in the gas, and the atom that it replaces from solid Si, which needn't be in equilibrium with this compound.", "search": "One Si atom was replaced in each of 4 of its planes. At each site, PET-MAD relaxed 32 starts up to 1.5 Å off the site, and DFT the lowest one or two that stayed within 2.4 Å of it and left the other atoms on theirs. Any structure in which whole planes of the film had slid was set aside, even if lower, since these values are for the unfaulted film. The guest may be lower between the atoms, on top of the face, or where a neighbour has filled the site, none of which is sought here, and nor is any barrier.", "known_errors": ["Our check against measurements, mostly quoted ones, had only lone atoms in pure metals, with no halogen and only two on a lattice site. It added the interstitials' zero-point energies. For the deepest H's energy against the enthalpy of solution in the bulk, in 14 cases (H), rev-vdW-DF2 was off by a mean 0.11 eV (24% of their mean size), and by 21% in the changes between them, which met our mark. The first figure is 42% in RPBE, 52% in BEEF-vdW and 23% in r²SCAN+rVV10. For the face's state against the deepest, beside the enthalpy of segregation, in 15 cases (C, S, Si and H), rev-vdW-DF2 was off by a mean 0.29 eV (23% of their mean size), and by 56% in the changes between them, which missed our mark. The first figure is 25% in RPBE, 25% in BEEF-vdW and 30% in r²SCAN+rVV10. Those on a lattice site were off by 0.70 eV (50%) and 0.75 eV (79%), against measurements that we had marked beforehand as weak.", "In random samples, the differences between a case's states and tops moved by a mean 0.01 eV (1% of their mean size) and at most 0.10 eV, in 174 cases, with two more k-points each way in rev-vdW-DF2. Lone atoms' formation energies then moved by a mean 0.01 eV (1% of their mean size) and at most 0.14 eV, in 171 cases. The Bader charges' grid wasn't tested.", "Our DFT code, a second code with its own datasets, differed on the energies between states and tops by a mean 0.02 eV (1% of their mean size) and at most 0.14 eV, in 122 cases, and in r²SCAN+rVV10 by a mean 0.02 eV (1% of their mean size) and at most 0.15 eV, in 122 cases. It didn't repeat the formation energies.", "On lattice sites, a larger slab moved those differences in rev-vdW-DF2 by a mean 0.11 eV (13% of their mean size) and at most 0.53 eV, in 18 cases, and the formation energies by a mean 0.09 eV (5% of their mean size) and at most 0.59 eV, in 20 cases.", "Between the atoms, a larger slab moved those differences in rev-vdW-DF2 by a mean 0.08 eV (4% of their mean size) and at most 0.37 eV, in 9 cases, and the formation energies by a mean 0.05 eV (4% of their mean size) and at most 0.20 eV, in 9 cases.", "With three times the starts, on the same potential, 1 of 119 states and 1 of 15 tops were new or over 0.05 eV lower."], "sites": [{"site_under_the_outermost_atoms_Å": 0.0, "the_guest_lies": "at the side of the vacancy, whose own cost these energies include", "formation_energy_eV": {"rev-vdW-DF2": 1.68, "RPBE": 1.66, "BEEF-vdW": 1.72, "r²SCAN+rVV10": 1.78, "range": "0.12 eV, 7% of their mean size", "signs": "agree"}, "energy_over_that_at_4.4_Å_eV": {"rev-vdW-DF2": -0.38, "RPBE": -0.43, "BEEF-vdW": -0.57, "r²SCAN+rVV10": -0.37, "range": "0.20 eV, 46% of their mean size", "signs": "agree"}, "in_rev-vdW-DF2": {"move_off_the_site_Å": 1.23, "height_over_the_clean_face's_outermost_atoms_Å": 0.21, "nearest_neighbours_Å": {"Co": [1.6, 1.7]}, "bader_charge_e": -0.24, "largest_move_of_a_film_atom_Å": 0.14, "it_and_its_neighbours_Å": "H 0.00 0.00 0.21; Co -1.09 0.51 -0.85; Co 0.21 -1.65 -0.11"}}, {"site_under_the_outermost_atoms_Å": 0.6, "the_guest_lies": "at the side of the vacancy, whose own cost these energies include", "formation_energy_eV": {"rev-vdW-DF2": 1.94, "RPBE": 1.94, "BEEF-vdW": 2.0, "r²SCAN+rVV10": 1.99, "range": "0.06 eV, 3% of their mean size", "signs": "agree"}, "energy_over_that_at_4.4_Å_eV": {"rev-vdW-DF2": -0.12, "RPBE": -0.15, "BEEF-vdW": -0.29, "r²SCAN+rVV10": -0.15, "range": "0.17 eV, 96% of their mean size", "signs": "agree"}, "in_rev-vdW-DF2": {"move_off_the_site_Å": 1.39, "height_over_the_clean_face's_outermost_atoms_Å": 0.06, "nearest_neighbours_Å": {"Co": [1.61, 1.69]}, "bader_charge_e": -0.23, "largest_move_of_a_film_atom_Å": 0.08, "it_and_its_neighbours_Å": "H 0.00 0.00 0.06; Co 0.06 1.32 -0.85; Co 1.45 -0.84 -0.06"}}, {"site_under_the_outermost_atoms_Å": 3.0, "the_guest_lies": "at the side of the vacancy, whose own cost these energies include", "formation_energy_eV": {"rev-vdW-DF2": 2.07, "RPBE": 2.1, "BEEF-vdW": 2.3, "r²SCAN+rVV10": 2.17, "range": "0.23 eV, 11% of their mean size", "signs": "agree"}, "energy_over_that_at_4.4_Å_eV": {"rev-vdW-DF2": 0.02, "RPBE": 0.01, "BEEF-vdW": 0.01, "r²SCAN+rVV10": 0.02, "range": "0.01 eV, of values near zero", "signs": "too near zero to tell"}, "in_rev-vdW-DF2": {"move_off_the_site_Å": 0.99, "height_over_the_clean_face's_outermost_atoms_Å": -2.44, "nearest_neighbours_Å": {"Co": [1.68, 1.69, 1.72]}, "bader_charge_e": -0.16, "largest_move_of_a_film_atom_Å": 0.12, "it_and_its_neighbours_Å": "H 0.00 0.00 -2.44; Co 0.56 0.31 -0.89; Co -1.56 -0.60 -2.16; Co -0.32 1.59 -3.04"}}, {"site_under_the_outermost_atoms_Å": 4.4, "the_guest_lies": "at the side of the vacancy, whose own cost these energies include", "formation_energy_eV": {"rev-vdW-DF2": 2.05, "RPBE": 2.09, "BEEF-vdW": 2.29, "r²SCAN+rVV10": 2.15, "range": "0.24 eV, 11% of their mean size", "signs": "agree"}, "in_rev-vdW-DF2": {"move_off_the_site_Å": 1.02, "height_over_the_clean_face's_outermost_atoms_Å": -4.98, "nearest_neighbours_Å": {"Co": [1.72, 1.72, 1.72]}, "bader_charge_e": -0.16, "largest_move_of_a_film_atom_Å": 0.11, "it_and_its_neighbours_Å": "H 0.00 0.00 -4.98; Co -0.30 -1.57 -4.36; Co -1.57 0.63 -5.27; Co 0.64 -0.29 -6.55"}}], "doubts": ["Some of these results are doubtful; see the notes after them."], "notes_on_the_results": {"doubts": ["The clean slab may be a magnet, as its test with spin gave no usable energy.", "The state at 0.0 Å may be a magnet, as its test with spin gave no usable energy."]}, "run_times": ["rev-vdW-DF2 single points on a crystal at several volumes in VASP, 2 runs (2 to 8 atoms): 395 to 525 s each on 16 vCPUs (AMD EPYC).", "RPBE single points on a crystal at several volumes in VASP, 2 runs (2 to 8 atoms): 23 to 93 s each on 16 vCPUs (AMD EPYC).", "BEEF-vdW single points on a crystal at several volumes in VASP, 2 runs (2 to 8 atoms): 395 to 598 s each on 16 vCPUs (AMD EPYC).", "r²SCAN+rVV10 single points on a crystal at several volumes in VASP, 2 runs (2 to 8 atoms): 354 to 367 s each on 16 vCPUs (AMD EPYC).", "a search with the learned potential PET-MAD, 5 runs (80 atoms): 45 to 114 s each on 16 vCPUs (AMD EPYC, Intel Xeon).", "rev-vdW-DF2 relaxation of a slab in VASP, with the learned potential PET-MAD choosing the steps, 9 runs (80 atoms): 927 to 1,720 s each on 16 vCPUs (AMD EPYC, Intel Xeon).", "rev-vdW-DF2 single point on a slab in VASP, with Bader's charges by critic2, 6 runs (80 atoms): 713 to 927 s each on 16 vCPUs (AMD EPYC, Intel Xeon).", "RPBE, BEEF-vdW and r²SCAN+rVV10 single points on a slab in VASP, 5 runs (80 atoms): 2,099 to 4,386 s each on 16 vCPUs (AMD EPYC, Intel Xeon).", "rev-vdW-DF2 test for spin in VASP, 5 runs (80 atoms): 2,951 to 7,568 s each on 16 vCPUs (AMD EPYC).", "rev-vdW-DF2 relaxation of a molecule, and its single points in four functionals, in VASP (2 atoms): 132 s on 16 vCPUs (AMD EPYC)."]}